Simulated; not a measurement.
{"formula": "Ba5Nb2O10", "space_group": "Cmc2_1", "property": "orbital make-up of the electronic states", "method": {"name": "r²SCAN, with Löwdin's projections of the states", "program": "our DFT code", "known_error": "In our tests on 61 crystals, our DFT code and VASP agreed within 0.05 eV on a centre and 1 point on a share nine times in ten, but another choice of orbitals often changes a share by 10 to 60% of itself, and typically moves a centre by 0.1 eV, or by 0.3 for an early metal's d and 0.7 for a metal's p."}, "notes": ["Our DFT code projects the states on free atoms' orbitals, made orthogonal by Löwdin's method, and our own script averages over energy, so counts and shares are approximate.", "A shell's centre is the mean energy of the middle 80% of its filled states, over all its element's atoms, and its marks are the means around their 10% and 90% points. Its count includes its share of the bonds, so a formally empty shell has one too.", "What a shell has below the lowest energy that is counted, as in the 2s bands of N, O and F, is left out, so its count can be short.", "Energies are from the valence-band top, and states are counted down to −12 eV, or −17 for Ba 5p. A shell may have gaps between its marks, so its centre is a mean and needn't be a level. Weight in a distant band can pull a mark far out, and the centre too.", "The shares of the highest filled and the lowest empty state are means over any states that are degenerate with them. Those within 0.3 eV can differ, since a flatter band nearby can outweigh that state.", "The rest of the states lies in shells that aren't named, such as most elements' outer s, or in no orbital, as between the atoms. Most metals' empty p shells aren't projected on, so their neighbours' counts and shares take in part of that weight.", "The empty d shell of Ba is projected on for the shares, and not for the counts.", "The d shell of Ba is wide enough to take in part of the neighbours' states, so its weight in the filled states can be too high.", "These states are calculated without spin–orbit coupling, which would split Ba 5p.", "The remaining notes are on the crystal's structure and ground state.", "In a wide-gap oxide of Ti, V, Nb, Ta, Mo or W, the gap in r²SCAN is typically 0 to 15% below the measured edge of absorption, by our tests."], "structure": {"cell": {"a": 6.045, "b": 10.602, "c": 18.196}, "sites": [["Ba", "4a", 0, -0.0048, 0], ["Ba", "4a", 0, 0.0039, 0.2698], ["Ba", "4a", 0, 0.3111, 0.6572], ["Ba", "4a", 0, 0.3244, 0.8837], ["Ba", "4a", 0, 0.3476, 0.1123], ["Nb", "4a", 0, 0.3408, 0.4664], ["Nb", "4a", 0, 0.3357, 0.3053], ["O", "4a", 0, 0.071, 0.6358], ["O", "4a", 0, 0.1931, 0.397], ["O", "4a", 0, 0.477, 0.2432], ["O", "4a", 0, 0.5127, 0.503], ["O", "8b", 0.2218, 0.4071, 0.3807], ["O", "8b", 0.2289, 0.2373, 0.2602], ["O", "8b", 0.2398, 0.2848, 0.5247]], "relaxed_in": "r²SCAN", "starting_structure": "a calculated one from the Materials Project"}, "values": {"filled_shells": {"Ba 5p": {"electrons_per_atom": 5.9, "centre_eV": -11.06, "lower_mark_eV": -11.7, "upper_mark_eV": -10.0}, "Nb 4d": {"electrons_per_atom": 2.6, "centre_eV": -3.66, "lower_mark_eV": -4.5, "upper_mark_eV": -2.8}, "O 2p": {"electrons_per_atom": 5.1, "centre_eV": -2.03, "lower_mark_eV": -3.9, "upper_mark_eV": -0.5}}, "shares_within_0.3_eV_of_the_valence_band_top_percent": {"O 2p": 84, "Ba 5d": 9, "the rest": 6}, "shares_within_0.3_eV_of_the_conduction_band_bottom_percent": {"Nb 4d": 44, "Ba 5d": 29, "O 2p": 17, "the rest": 9}, "shares_of_the_highest_filled_state_percent": {"O 2p": 85, "Ba 5d": 9, "the rest": 6}, "shares_of_the_lowest_empty_state_percent": {"Nb 4d": 40, "Ba 5d": 32, "O 2p": 14, "the rest": 14}}, "ground_state": {"method": "r²SCAN", "program": "our DFT code", "energy_above_hull_meV_per_atom": 17, "magnetic_order": "none"}, "notes_on_the_results": {"notes": ["The highest energy at which Ba 5p holds most of the states is −10.17 eV, and the next band begins 5.90 eV above that."]}, "run_times": {"this_property": ["Our DFT code, r²SCAN single point with density of states, 2 runs (34 atoms, 75 k-points, 363-point k-mesh for the density of states): 2.7 to 3.5 min each on 16 vCPUs (AMD EPYC).", "Of these, the runs added for the analysis of the shells (methods run: r²SCAN) used 44 vCPU-minutes.", "Of these, the runs added for the analysis of the band edges (methods run: r²SCAN) used 55 vCPU-minutes.", "A calculation may also rest on runs that weren't added for it."]}}